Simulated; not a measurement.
{"formula": "Ca2Zn3Al", "space_group": "Fmmm", "property": "optical response and colour of a metal", "method": {"name": "r²SCAN", "program": "dft", "known_error": "In our tests on 21 metals, its reflectance near 633 nm missed the measured one by 4 percentage points in the median, but by 19 to 28 in copper, TiN and AuAl₂, and in an earlier test by 38 in VN."}, "notes": ["The spectrum is that of independent particles, without local fields or spin–orbit coupling. The free electrons' damping isn't calculated, but taken as 0.1 eV. The transitions between bands are smeared by 0.1 eV, and their lifetimes, which would smooth peaks and dips, are left out.", "A reflectance is a flat surface's at normal incidence, and the colour is that of its mirror reflection in daylight. They and ε are means over polarisations. The film is free-standing and has that mean ε, and the sunlight is AM1.5G. The sphere is far smaller than the wavelength, and a value for a range is a mean over photon energy.", "The lowest plasmon is taken as the first energy at which ε₁ rises through zero with an ε₂ under 2, or under 5 if that zero is sharp. The strongest peak of energy loss can lie far higher. Over 8 eV ε₁ often grazes zero, so the plasmon can be many eV wide, and another zero could have counted. Its energy hasn't been tested against measurement."], "caution": "The crystal's structure or ground state is in some doubt; see the notes after the results.", "values": {"unscreened_plasma_energy_of_free_electrons_eV": 5.0, "least_unscreened_plasma_energy_over_polarisations_eV": 4.6, "polarisation_of_plasmon_and_onset": "along a", "lowest_plasmon_eV": 12.18, "interband_onset_eV": null, "reflectance_percent": {"450 nm": 59, "550 nm": 67, "633 nm": 72, "650 nm": 76}, "permittivity_at_633_nm": {"ε1": -13, "ε2": 8.2}, "interband_ε2": {"0.5 eV": 40, "0.75 eV": 33, "1 eV": 35, "1.25 eV": 31, "1.5 eV": 21, "2 eV": 7.5, "3 eV": 4.5, "5 eV": 5.0}, "plasmonic_quality_−ε1/ε2_at_633_nm": 1.6, "colour_CIELAB": {"L*": 86, "a*": 0, "b*": 8, "C*": 8}, "sunlight_absorbed_by_an_opaque_piece_percent": 28, "daylight_through_a_10_nm_film_percent": 46, "width_of_hyperbolic_range_eV": 0.0, "absorption_of_a_small_sphere_in_water_um2_per_um3": {"400 to 700 nm": 38, "700 to 1350 nm": 3.2}, "mean_interband_ε2_from_800_to_2500_nm": 31}, "structure": {"cell": {"a": 7.424, "b": 9.017, "c": 15.6}, "sites": [["Ca", "8f", 0.25, 0.25, 0.25], ["Ca", "8g", 0.2451, 0, 0], ["Zn", "8i", 0, 0, 0.1663], ["Zn", "16m", 0, 0.2498, 0.4171], ["Al", "8i", 0, 0, 0.334]], "relaxed_in": "r²SCAN", "starting_structure": "a calculated one from the Alexandria database"}, "ground_state": {"method": "r²SCAN", "program": "dft", "energy_above_hull_meV_per_atom": 42, "magnetic_order": "none"}, "notes_on_the_results": {"notes": ["The free electrons' plasma energy is 5.00 eV (5.5 along a, 4.6 along b and 4.8 along c). The plasmon is given for light polarised along a, where the crystal conducts best. That polarisation's ε₁ first rises through zero at 4.52 eV, but with an ε₂ of 4.1 that is too damped to count as a plasmon. With such a loss a zero counts only if its width is under a fifth of its energy, and this one's width is 2.34 eV. The lowest zero that is sharp, or has little loss, is the plasmon at 12.18 eV. By axis, the lowest plasmons are: none under 8 eV (a zero at 4.52 eV is too damped) along a, 3.10 eV along b and 3.09 eV along c.", "Up to 8 eV, the mean ε₂ of the transitions between bands has a local peak of 8.5 at 3.6 eV. For light polarised along a, the ε₂ of the transitions between bands is already over 1 at 0.3 eV, the lowest energy that is looked at, so no onset is given. A clear window, in which it stays under 1 just above the plasmon, is looked for only where the plasmon lies under 5 eV.", "At 633 nm, by axis, ε is −3.4 + 3.8i along a, −19 + 11i along b and −19 + 10i along c. Depending on the polarisation, it reflects 53% along a, 81% along b and 81% along c, a contrast of 28 points.", "Between 0.5 and 5 eV, a small sphere of it in water absorbs with its most prominent peak at 2.86 eV, where its cross-section for each volume is 88 μm² per μm³ and ε is −3.2 + 2.6i for the polarisation that absorbs most. The sphere's plasmon needs ε₁ near −3.5 and a small ε₂.", "From 3.09 eV to 3.69 eV, ε₁ is negative for one polarisation and positive for another, and that is the widest of several such stretches. But to count as hyperbolic it has to be larger in size than ε₂ in both, and no such range is 0.05 eV wide. Within that stretch it comes nearest at 3.27 eV, where ε is −3.3 + 5.9i along a, 2.2 + 4.4i along b and 2.5 + 4.4i along c.", "The remaining notes are on the crystal's structure and ground state.", "Another structure of this formula, one built by analogy with a form of Ca₂Ag₃Al, in space group P6_3/mmc, lies 42 meV per atom below the crystal."]}, "run_times": {"this_property": ["r²SCAN single point with independent-particle optics (12 atoms, 256 k-points, 155 bands, k·p interpolation between the k-points): 3.4 min on 4 vCPUs (Intel Xeon)."]}}